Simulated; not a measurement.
{"formula": "CaMg3Ga", "space_group": "P2_1/m", "property": "optical response and colour of a metal", "method": {"name": "r²SCAN", "program": "dft", "known_error": "In our tests on 21 metals, its reflectance near 633 nm missed the measured one by 4 percentage points in the median, but by 19 to 28 in copper, TiN and AuAl₂, and in an earlier test by 38 in VN."}, "notes": ["The spectrum is that of independent particles, without local fields or spin–orbit coupling. The free electrons' damping isn't calculated, but taken as 0.1 eV. The transitions between bands are smeared by 0.1 eV, and their lifetimes, which would smooth peaks and dips, are left out.", "A reflectance is a flat surface's at normal incidence, and the colour is that of its mirror reflection in daylight. They and ε are means over polarisations. The film is free-standing and has that mean ε, and the sunlight is AM1.5G. The sphere is far smaller than the wavelength, and a value for a range is a mean over photon energy.", "The lowest plasmon is taken as the first energy at which ε₁ rises through zero with an ε₂ under 2, or under 5 if that zero is sharp. The strongest peak of energy loss can lie far higher. Over 8 eV ε₁ often grazes zero, so the plasmon can be many eV wide, and another zero could have counted. Its energy hasn't been tested against measurement."], "structure": {"cell": {"a": 7.377, "b": 4.363, "c": 7.978, "beta": 106.2}, "sites": [["Ca", "2e", 0.1931, 0.25, 0.1758], ["Mg", "2e", 0.092, 0.25, 0.6452], ["Mg", "2e", 0.6505, 0.25, 0.4743], ["Mg", "2e", 0.6577, 0.25, 0.1028], ["Ga", "2e", 0.4885, 0.25, 0.748]], "relaxed_in": "r²SCAN", "starting_structure": "a calculated one from the Alexandria database"}, "values": {"unscreened_plasma_energy_of_free_electrons_eV": 4.06, "least_unscreened_plasma_energy_over_polarisations_eV": 3.62, "polarisation_of_plasmon_and_onset": "in the direction in which the crystal conducts best", "lowest_plasmon_eV": 11.33, "interband_onset_eV": null, "reflectance_percent": {"450 nm": 70, "550 nm": 68, "633 nm": 66, "650 nm": 64}, "permittivity_at_633_nm": {"ε1": -9.0, "ε2": 27}, "interband_ε2": {"0.5 eV": 74, "0.75 eV": 48, "1 eV": 38, "1.25 eV": 27, "1.5 eV": 21, "2 eV": 26, "3 eV": 8.1, "5 eV": 2.8}, "plasmonic_quality_−ε1/ε2_at_633_nm": 0.33, "colour_CIELAB": {"L*": 86, "a*": -1, "b*": -1, "C*": 2}, "sunlight_absorbed_by_an_opaque_piece_percent": 32, "daylight_through_a_10_nm_film_percent": 19, "width_of_hyperbolic_range_eV": 0.0, "absorption_of_a_small_sphere_in_water_um2_per_um3": {"400 to 700 nm": 14, "700 to 1350 nm": 5.3}, "mean_interband_ε2_from_800_to_2500_nm": 38}, "ground_state": {"method": "r²SCAN", "program": "dft", "energy_above_hull_meV_per_atom": 29, "magnetic_order": "none"}, "notes_on_the_results": {"notes": ["The free electrons' plasma energy is 4.06 eV (4.6 along b, 3.9 at 11° from c and 3.6 at 27° from a). The plasmon is given for light polarised in the direction in which the crystal conducts best. That polarisation's ε₁ first rises through zero at 1.48 eV, but with an ε₂ of 15 that is too damped to count as a plasmon. The lowest zero that is sharp, or has little loss, is the plasmon at 11.33 eV.", "Up to 8 eV, the mean ε₂ of the transitions between bands has a local peak of 28 at 1.9 eV. For light polarised in the direction in which the crystal conducts best, the ε₂ of the transitions between bands is already over 1 at 0.3 eV, the lowest energy that is looked at, so no onset is given. A clear window, in which it stays under 1 just above the plasmon, is looked for only where the plasmon lies under 5 eV.", "At 633 nm, depending on the polarisation, the reflectance runs from 64 to 67%, a contrast of 3 points.", "The absorption of a small sphere of it in water has no strong, clear peak between 0.5 and 5 eV, but rises to 183 μm² per μm³ by 5 eV. The sphere's plasmon needs ε₁ near −3.5 and a small ε₂.", "From 1.49 eV to 1.84 eV, ε₁ is negative for one polarisation and positive for another. But to count as hyperbolic it has to be larger in size than ε₂ in both, and no such range is 0.05 eV wide. Within that stretch it comes nearest at 1.60 eV, where ε is −10 + 25i at 5° from a and 5.8 + 19i along b."]}, "run_times": {"this_property": ["r²SCAN single point with independent-particle optics (10 atoms, 240 k-points, 120-point k-mesh for the optics, 133 bands, k·p interpolation between the k-points): 47 s on 16 vCPUs (AMD EPYC)."]}}